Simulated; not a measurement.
{"formula": "CsNaPaS3", "space_group": "P2_1/m", "property": "magnetic ground state among collinear orders", "method": {"name": "r²SCAN+rVV10", "program": "dft", "known_error": "On compounds of Ce, Yb and the actinides in our tests, it told rightly whether a magnet has a net moment or is an antiferromagnet in 29 of 41, and gave moments to 30 of 43 that have no magnetic order. Its competing phases and elements may have used any of our builds. Put on one zero, their energies agreed within 0.13 meV per atom in nine of ten, but about one magnetic run in fifty ended in another state."}, "notes": ["The moments are spins alone, and a site's is that within a sphere whose radius is about 0.4 of its atom's shortest bond.", "A label such as S3 counts that element's sites, in the structure's order.", "The values with spin–orbit coupling rest on a further run, with no atom moved and the spins started along c. All the others leave it out.", "Few compounds of Pa have been made, so a missing competing phase is likelier than usual.", "A partly filled 5f shell has several states in r²SCAN, and a calculation can end in one that is up to 0.1 eV per atom above the lowest, with another gap and another ranking of the magnetic orders.", "The moments on protactinium are the spins alone, without the orbital moment, which opposes the spin and is usually as large or larger. The real moments on protactinium, and their order, may be quite different, or they may vanish.", "r²SCAN puts the filled 5f levels of protactinium too high and the empty ones too low, so the real gap may be much wider than r²SCAN's.", "With spin–orbit coupling a gap in r²SCAN+rVV10 is usually too narrow, so it needn't be nearer the real one than the gap without."], "caution": "Some of these results are doubtful; see the notes after them.", "values": {"magnetic_order": "ferromagnetic", "kind_of_order_is_decided_in_this_method": false, "net_moment_μB_per_formula_unit": 1.0, "magnetisation_T": 0.063, "site_moments_μB": {"Pa": 0.9, "S3": -0.03}, "with_spin_orbit": {"sizes_of_spin_moments_μB": {"Pa": 0.81}, "net_spin_moment_μB_per_formula_unit": 0.92}, "without_it_on_the_same_k_points": {"sizes_of_spin_moments_μB": {"Pa": 0.9}, "net_spin_moment_μB_per_formula_unit": 1.0}, "list_of_orders": [{"order": "parallel spins", "energy_meV_per_magnetic_atom": 0}, {"order": "spins opposed in none of the Pa–Pa pairs at 4.20 Å, all at 8.07 Å and none at 8.48 Å", "energy_meV_per_magnetic_atom": 0.0}, {"order": "spins opposed in none of the Pa–Pa pairs at 4.20 Å, none at 8.07 Å and all at 8.48 Å", "energy_meV_per_magnetic_atom": 0.0}, {"order": "spins opposed in none of the Pa–Pa pairs at 4.20 Å, all at 8.07 Å and all at 8.48 Å", "energy_meV_per_magnetic_atom": 0.0}, {"order": "spins opposed in all of the Pa–Pa pairs at 4.20 Å, half at 8.07 Å and none at 8.48 Å", "energy_meV_per_magnetic_atom": 1.3}]}, "structure": {"cell": {"a": 8.482, "b": 4.201, "c": 10.803, "beta": 104.59}, "sites": [["Cs", "2e", 0.1139, 0.25, 0.168], ["Na", "2e", 0.8283, 0.25, 0.4593], ["Pa", "2e", 0.3852, 0.25, 0.8274], ["S", "2e", 0.0864, 0.25, 0.6774], ["S", "2e", 0.5192, 0.25, 0.2961], ["S", "2e", 0.6857, 0.25, 0.0174]], "relaxed_in": "r²SCAN+rVV10", "starting_structure": "a calculated one from the Alexandria database"}, "ground_state": {"method": "r²SCAN+rVV10", "program": "dft", "energy_above_hull_meV_per_atom": 70}, "notes_on_the_results": {"notes": ["By their coarse meshes of k-points, the list's energies can be several meV off.", "The magnetic order is undecided, since the lowest states are too close to rank with confidence. One of them has opposed spins and no net moment, and the values are for another.", "This is the lowest state found from 12 collinear starts. The list's distances and energies, per Pa, are from rougher runs with fewer k-points, on the structure relaxed from parallel spins. With the full k-points, and relaxed only where that promised a gain, the best other state lies within 0.1 meV per Pa of it. In the rougher runs, an opposed order at +1.3 meV per Pa has a gap in r²SCAN+rVV10 that is 0.12 eV wider than parallel spins'. The list leaves out further states, from +0.7 up."]}}